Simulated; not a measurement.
{"formula": "CsCo2Cl6", "space_group": "C2/m", "property": "relaxed structure and formation energy", "method": {"name": "r²SCAN+U+rVV10 (U = 2.3 eV on Co)", "program": "dft", "known_error": "On oxides and halides with a U in our tests, it missed measured formation enthalpies by 0.03 eV per atom and volumes by 2% on average. Its competing phases and elements may have used any of our builds. Put on one zero, their energies agreed within 0.13 meV per atom in nine of ten, but about one magnetic run in fifty ended in another state."}, "notes": ["A learned potential took the relaxation's first steps, and DFT finished it. No distortion of lower symmetry was looked for, except any that an order of spins or orbitals brings, so the crystal may be unstable against one.", "The hull is built from a list of measured and predicted phases of these elements, in the same method. Most of those were relaxed by a learned potential and then loosely by DFT, which in a few left the potential's cell as it was.", "The energies of the metals with a U, and of O₂, F₂ and Cl₂, each have a shift that is fitted to measured formation enthalpies.", "A label such as Cl1 counts that element's sites, in the structure's order.", "The formation energy is relative to bcc Cs, Co's fitted energy and Cl₂'s fitted energy.", "Our list of phases has no other structure of this formula, so none was compared.", "Its gap is called direct or indirect in the zone of the magnetic cell, which is twice as large as the crystal's primitive cell and folds its bands.", "In our tests on five chlorides and bromides, the gap in r²SCAN with a U was up to 1.5 eV too narrow.", "r²SCAN+U+rVV10 can choose the wrong magnetic order, or give one to a crystal that really has none."], "caution": "Some of these results are doubtful; see the notes after them.", "values": {"formation_energy_eV_per_atom": -1.171, "energy_above_hull_meV_per_atom": 87, "band_gap_eV": 0.65, "gap_is_direct": false, "least_direct_gap_eV": 0.78, "density_g_per_cm3": 3.3, "volume_Å3_per_atom": 25.95, "magnetic_order": "antiferromagnetic", "kind_of_order_is_decided_in_this_method": false, "net_moment_μB_per_formula_unit": 0.0, "dimensions_of_bonding": 3, "is_polar": false, "nearest_neighbours_Å": {"Co–Cl": 2.4, "Cs–Cl": 3.5}, "neighbours": {"Cs": "12 Cl at 3.50 to 3.95 Å", "Co": "6 Cl (2 at 2.40, 2 at 2.41 and 2 at 2.55 Å) [CoCl₆ octahedron, angles 86 to 94°]", "Cl1": "2 Co at 2.55 Å, 1 Cl at 2.62 Å and 2 Cs at 3.62 and 3.95 Å", "Cl2": "2 Co at 2.40 and 2.41 Å (91° apart) and 2 Cs at 3.50 and 3.67 Å"}, "shortest_distances_of_other_pairs_Å": {"Co–Co": 3.43}, "lowest_mixture_of_other_formulas": [{"formula": "CoCl2", "space_group": "R-3m", "share_of_atoms": 0.444, "formation_energy_eV_per_atom": -1.06, "structure_is_from": "the Materials Project"}, {"formula": "CsCoCl3", "space_group": "P6_3/mmc", "share_of_atoms": 0.37, "formation_energy_eV_per_atom": -1.615, "structure_is_from": "the Materials Project"}, {"formula": "CsCl4", "space_group": "P2_1/c", "share_of_atoms": 0.185, "formation_energy_eV_per_atom": -1.016, "structure_is_by_analogy": true}], "energy_above_that_mixture_meV_per_atom": 87}, "structure": {"cell": {"a": 6.855, "b": 10.008, "c": 7.114, "beta": 106.85}, "sites": [["Cs", "2a", 0, 0, 0], ["Co", "4f", 0.25, 0.25, 0.5], ["Cl", "4i", 0.1982, 0, 0.5306], ["Cl", "8j", 0.0742, 0.284, 0.7425]], "relaxed_in": "r²SCAN+U+rVV10 (U = 2.3 eV on Co)", "before_relaxation": {"source": "a calculated one from the Alexandria database", "space_group": "C2/c", "cell": {"a": 14.396, "b": 13.936, "c": 7.143, "beta": 117.01}, "sites": [["Cs", "4e", 0, 0.1872, 0.25], ["Co", "8f", 0.2257, 0.4605, 0.2959], ["Cl", "8f", 0.1275, 0.4756, 0.4743], ["Cl", "8f", 0.1325, 0.0411, 0.0244], ["Cl", "8f", 0.2418, 0.3077, 0.2641]]}}, "notes_on_the_results": {"notes": ["The crystal's relaxation moved far from the starting structure.", "The crystal's relaxation began in space group C2/c with 18 atoms in the primitive cell, and ended within 0.03 Å of the higher symmetry of space group C2/m.", "Through its 6 Cl, Co shares edges with 2 Co, and corners with 2 Co (Co–Cl–Co 159°). That count leaves out Cs.", "The magnetic order is undecided, since the lowest states are too close to rank with confidence.", "The gap depends on the order: in r²SCAN+U+rVV10 and on the same k-points, another state, with a net moment of 1.0 μB per formula unit, has a gap that is 0.06 eV narrower.", "Occupations of the d shells' natural orbitals, out of 1 for each spin, with U = 2.3 eV on Co: Co, majority 1.00 × 5 and minority 0.99, 0.98, 0.17, 0.10, 0.04.", "The electrons with a U may settle in several states, and this is the lowest that a search found in this cell."]}, "run_times": {"relaxation_and_ground_state": ["The learned potential PET-OMat, first guess at the structure, which DFT may not use (18 atoms): 7 s on 4 vCPUs (Intel Xeon).", "r²SCAN+U+rVV10 single point, 28 runs (spin-polarised): from 12 s (36 atoms, 6 k-points, light settings) to 64 s (72 atoms, 8 k-points, light settings) on 16 vCPUs, summing to 14 min.", "r²SCAN+U+rVV10 single point (18 atoms, 30 k-points, light settings): 31 s on 4 vCPUs (Intel Xeon).", "r²SCAN+U+rVV10 search for the lowest filling of the orbitals, 2 runs (18 atoms, spin-polarised, light settings): 12 min (6 k-points) and 41 min (9 k-points) on 4 vCPUs (Intel Xeon).", "r²SCAN+U+rVV10 search for the lowest filling of the orbitals (36 atoms, 4 k-points, spin-polarised, light settings): 4.4 min on 16 vCPUs (Intel Xeon).", "r²SCAN+U+rVV10 relaxation, 13 runs: from 19 s (18 atoms, 48 k-points, 8 steps) to 3.3 min (36 atoms, 24 k-points, spin-polarised, 7 steps) on 16 vCPUs (Intel Xeon), summing to 21 min.", "r²SCAN+U+rVV10 single point, 2 runs (18 atoms, 32 k-points, spin-polarised, light settings): 63 to 67 s each on 16 vCPUs (Intel Xeon).", "r²SCAN+U+rVV10 single point with band energies, 2 runs (18 atoms, 108 k-points, spin-polarised): 29 s (bands at 32 k-points) and 2.0 min (bands at 80 k-points) on 16 vCPUs.", "Together these used 15 vCPU-hours."]}}